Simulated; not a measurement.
{"series": "GaN with 4 Zn on cation sites and 4 Hf on cation sites, in a cell of 48 formula units, as a film", "what_changes": "the strain", "about": "These values are gathered from the members' own records, and the series may have further members that aren't given here. A pair of members is compared in the methods that have both. The methods disagree on it if two put it in opposite orders, each by more than any stated margin, and it's otherwise too close to tell if one is within that margin. Signs are counted likewise. A percentage is null where the mean size is within the margin. Agreement between methods doesn't show that they're right.", "quantities": [{"quantity": "the wurtzite phase's gap, in eV", "methods_and_checks": ["DFT, from structures that the learned potential PET-MAD proposed. Each semilocal functional has its own relaxations, and any other method is a single point on those of r²SCAN+rVV10. A film is a bulk cell, strained from its own composition's stress-free wurtzite phase. The gap counts a defect's level. The nearest checks against measurements follow. The HSE06 gap, against AlScN, AlBN, AlYN and ZnMgO films: 12% off on 13 values (mark 10%); the changes are 39% off; 7 of 8 go the right way. This missed our marks."], "members": [{"member": "-2%", "r²SCAN+rVV10": 2.04, "r²SCAN": 2.05, "PBEsol": 1.59, "LDA": 1.78, "HSE06": 2.93}, {"member": "0%", "r²SCAN+rVV10": 2.03, "r²SCAN": 2.03, "PBEsol": 1.58, "LDA": 1.79, "HSE06": 2.91}, {"member": "2%", "r²SCAN+rVV10": 1.85, "r²SCAN": 1.85, "PBEsol": 1.42, "LDA": 1.63, "HSE06": 2.73}], "agreement": {"margin": 0.03, "all methods": {"on_each_member's_sign": {"agree": 3, "disagree": 0}, "on_each_pair's_order": {"agree": 2, "disagree": 0, "too_close_to_tell": 1}}, "r²SCAN against r²SCAN+rVV10": {"on_each_member's_sign": {"agree": 3, "disagree": 0}, "on_each_pair's_order": {"agree": 2, "disagree": 0, "too_close_to_tell": 1}, "mean_difference": 0.00333, "mean_absolute_difference_as_percent_of_the_mean_size": 0.2, "mean_absolute_difference_in_changes_between_members_as_percent_of_their_mean_size": 5.3}, "PBEsol against r²SCAN+rVV10": {"on_each_member's_sign": {"agree": 3, "disagree": 0}, "on_each_pair's_order": {"agree": 2, "disagree": 0, "too_close_to_tell": 1}, "mean_difference": -0.443, "mean_absolute_difference_as_percent_of_the_mean_size": 22.5, "mean_absolute_difference_in_changes_between_members_as_percent_of_their_mean_size": 10.5}, "LDA against r²SCAN+rVV10": {"on_each_member's_sign": {"agree": 3, "disagree": 0}, "on_each_pair's_order": {"agree": 2, "disagree": 0, "too_close_to_tell": 1}, "mean_difference": -0.24, "mean_absolute_difference_as_percent_of_the_mean_size": 12.2, "mean_absolute_difference_in_changes_between_members_as_percent_of_their_mean_size": 21.1}, "HSE06 against r²SCAN+rVV10": {"on_each_member's_sign": {"agree": 3, "disagree": 0}, "on_each_pair's_order": {"agree": 2, "disagree": 0, "too_close_to_tell": 1}, "mean_difference": 0.883, "mean_absolute_difference_as_percent_of_the_mean_size": 44.8, "mean_absolute_difference_in_changes_between_members_as_percent_of_their_mean_size": 5.3}}}, {"quantity": "the barrier to uniform reversal by the layered hexagonal structure, in meV per formula unit", "methods_and_checks": ["DFT, from structures that the learned potential PET-MAD proposed. Each semilocal functional has its own relaxations, and any other method is a single point on those of r²SCAN+rVV10. A film is a bulk cell, strained from its own composition's stress-free wurtzite phase. A barrier is its top over the starting state, so it leaves out the larger climb from any lower structure on the way. Barriers have no measured values. The nearest checks against measurements follow, for r²SCAN+rVV10. The steepest slope of a uniform reversal's energy against its polarisation, in stress-free cells, against alloy films' coercive fields: 4.0 times as large on 9 values (mark 50%). This missed our marks. In clamped AlScN it's 6 times. Films switch by nuclei and moving walls. That slope's relative changes, against those of coercive fields: the changes are 39% off; 12 of 14 go the right way. This met our marks."], "members": [{"member": "-2%", "r²SCAN+rVV10": 558.0, "r²SCAN": 543.9, "PBEsol": 529.1, "LDA": 559.3, "HSE06": 555.1}, {"member": "0%", "r²SCAN+rVV10": 451.3, "r²SCAN": 446.8, "PBEsol": 428.4, "LDA": 450.5, "HSE06": 455.1}, {"member": "2%", "r²SCAN+rVV10": 359.8, "r²SCAN": 362.1, "PBEsol": 341.2, "LDA": 356.8, "HSE06": 368.6}], "agreement": {"margin": 2.0, "all methods": {"on_each_member's_sign": {"agree": 3, "disagree": 0}, "on_each_pair's_order": {"agree": 3, "disagree": 0}}, "r²SCAN against r²SCAN+rVV10": {"on_each_member's_sign": {"agree": 3, "disagree": 0}, "on_each_pair's_order": {"agree": 3, "disagree": 0}, "mean_difference": -5.43, "mean_absolute_difference_as_percent_of_the_mean_size": 1.5, "mean_absolute_difference_in_changes_between_members_as_percent_of_their_mean_size": 8.3}, "PBEsol against r²SCAN+rVV10": {"on_each_member's_sign": {"agree": 3, "disagree": 0}, "on_each_pair's_order": {"agree": 3, "disagree": 0}, "mean_difference": -23.5, "mean_absolute_difference_as_percent_of_the_mean_size": 5.1, "mean_absolute_difference_in_changes_between_members_as_percent_of_their_mean_size": 5.2}, "LDA against r²SCAN+rVV10": {"on_each_member's_sign": {"agree": 3, "disagree": 0}, "on_each_pair's_order": {"agree": 3, "disagree": 0}, "mean_difference": -0.833, "mean_absolute_difference_as_percent_of_the_mean_size": 0.4, "mean_absolute_difference_in_changes_between_members_as_percent_of_their_mean_size": 2.2}, "HSE06 against r²SCAN+rVV10": {"on_each_member's_sign": {"agree": 3, "disagree": 0}, "on_each_pair's_order": {"agree": 3, "disagree": 0}, "mean_difference": 3.23, "mean_absolute_difference_as_percent_of_the_mean_size": 1.1, "mean_absolute_difference_in_changes_between_members_as_percent_of_their_mean_size": 5.9}}}, {"quantity": "the barrier on the lowest free path found, in meV per formula unit", "methods_and_checks": ["DFT, from structures that the learned potential PET-MAD proposed. Each semilocal functional has its own relaxations, and any other method is a single point on those of r²SCAN+rVV10. A film is a bulk cell, strained from its own composition's stress-free wurtzite phase. A barrier is its top over the starting state, so it leaves out the larger climb from any lower structure on the way. On a free path the rows of atoms needn't reverse in step, so its barrier depends on the cell's size. The main method is r²SCAN+rVV10. The other methods have only the saddle that is highest in the main one. Barriers have no measured values. The nearest checks against measurements follow, for r²SCAN+rVV10. The steepest slope of a uniform reversal's energy against its polarisation, in stress-free cells, against alloy films' coercive fields: 4.0 times as large on 9 values (mark 50%). This missed our marks. In clamped AlScN it's 6 times. Films switch by nuclei and moving walls. That slope's relative changes, against those of coercive fields: the changes are 39% off; 12 of 14 go the right way. This met our marks."], "members": [{"member": "-2%", "r²SCAN+rVV10": 116.2, "r²SCAN": 108.7, "PBEsol": 108.8, "LDA": 117.0, "HSE06": 104.9}, {"member": "0%", "r²SCAN+rVV10": 103.8, "r²SCAN": 97.9, "PBEsol": 97.1, "LDA": 104.1, "HSE06": 95.6}, {"member": "2%", "note": "Its own record lists a doubt. ", "r²SCAN+rVV10": 99.6, "r²SCAN": 94.5, "PBEsol": 93.3, "LDA": 99.6, "HSE06": 93.0}], "agreement": {"margin": 2.0, "all methods": {"on_each_member's_sign": {"agree": 3, "disagree": 0}, "on_each_pair's_order": {"agree": 3, "disagree": 0}}, "r²SCAN against r²SCAN+rVV10": {"on_each_member's_sign": {"agree": 3, "disagree": 0}, "on_each_pair's_order": {"agree": 3, "disagree": 0}, "mean_difference": -6.17, "mean_absolute_difference_as_percent_of_the_mean_size": 5.8, "mean_absolute_difference_in_changes_between_members_as_percent_of_their_mean_size": 14.5}, "PBEsol against r²SCAN+rVV10": {"on_each_member's_sign": {"agree": 3, "disagree": 0}, "on_each_pair's_order": {"agree": 3, "disagree": 0}, "mean_difference": -6.8, "mean_absolute_difference_as_percent_of_the_mean_size": 6.4, "mean_absolute_difference_in_changes_between_members_as_percent_of_their_mean_size": 6.6}, "LDA against r²SCAN+rVV10": {"on_each_member's_sign": {"agree": 3, "disagree": 0}, "on_each_pair's_order": {"agree": 3, "disagree": 0}, "mean_difference": 0.367, "mean_absolute_difference_as_percent_of_the_mean_size": 0.3, "mean_absolute_difference_in_changes_between_members_as_percent_of_their_mean_size": 4.8}, "HSE06 against r²SCAN+rVV10": {"on_each_member's_sign": {"agree": 3, "disagree": 0}, "on_each_pair's_order": {"agree": 3, "disagree": 0}, "mean_difference": -8.7, "mean_absolute_difference_as_percent_of_the_mean_size": 8.2, "mean_absolute_difference_in_changes_between_members_as_percent_of_their_mean_size": 28.3}}}, {"quantity": "the polarisation that reverses by the layered hexagonal structure, in μC/cm²", "methods_and_checks": ["DFT, from structures that the learned potential PET-MAD proposed. Each semilocal functional has its own relaxations, and any other method is a single point on those of r²SCAN+rVV10. A film is a bulk cell, strained from its own composition's stress-free wurtzite phase. The nearest checks against measurements follow, for r²SCAN+rVV10. The polarisation, against the remanent one of AlScN, AlBN, AlYN, AlGdN, GaScN and ZnMgO films: 7% off on 15 values (mark 10%); the changes are 37% off; 6 of 6 go the right way. This met our marks."], "members": [{"member": "-2%", "r²SCAN+rVV10": 136.8, "r²SCAN": 136.0, "PBEsol": 136.5, "LDA": 139.5}, {"member": "0%", "r²SCAN+rVV10": 127.6, "r²SCAN": 127.1, "PBEsol": 127.4, "LDA": 130.0}, {"member": "2%", "r²SCAN+rVV10": 119.0, "r²SCAN": 118.8, "PBEsol": 118.8, "LDA": 121.0}], "agreement": {"margin": 0.3, "all methods": {"on_each_member's_sign": {"agree": 3, "disagree": 0}, "on_each_pair's_order": {"agree": 3, "disagree": 0}}, "r²SCAN against r²SCAN+rVV10": {"on_each_member's_sign": {"agree": 3, "disagree": 0}, "on_each_pair's_order": {"agree": 3, "disagree": 0}, "mean_difference": -0.5, "mean_absolute_difference_as_percent_of_the_mean_size": 0.4, "mean_absolute_difference_in_changes_between_members_as_percent_of_their_mean_size": 3.4}, "PBEsol against r²SCAN+rVV10": {"on_each_member's_sign": {"agree": 3, "disagree": 0}, "on_each_pair's_order": {"agree": 3, "disagree": 0}, "mean_difference": -0.233, "mean_absolute_difference_as_percent_of_the_mean_size": 0.2, "mean_absolute_difference_in_changes_between_members_as_percent_of_their_mean_size": 0.6}, "LDA against r²SCAN+rVV10": {"on_each_member's_sign": {"agree": 3, "disagree": 0}, "on_each_pair's_order": {"agree": 3, "disagree": 0}, "mean_difference": 2.37, "mean_absolute_difference_as_percent_of_the_mean_size": 1.9, "mean_absolute_difference_in_changes_between_members_as_percent_of_their_mean_size": 3.9}}}]}